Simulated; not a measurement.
{"material": "amorphous SiO₂/largely crystalline HfO₂ with an oxide layer of 50% B and 50% Ra", "family": "dipole layers between amorphous silica and largely crystalline hafnia", "design": {"dopant": "Ra", "codopant": "B", "share": 50}, "added_cations_1e14_per_cm2": {"B": 3.63, "Ra": 3.63}, "method": "Learned potentials made this structure. NEP89 quenched the two films, and PET-MAD relaxed them, and then, with every mass set to 25 u, melted the middle of the stack at 5000 K, held it at 3200 K for 4.5 ps, cooled it to 1400 K in 9 ps and then to 100 K, and relaxed it. r²SCAN at 500 eV (PAW, Γ point, dipole correction) then relaxed it for up to 12 steps, towards 0.12 eV/Å. Atoms tagged 0 stayed where the potentials put them, and those tagged 2 moved as one body. The undoped stacks' and crystalline oxides' values were calculated beforehand in the DFT code, with the same PAW files. A threshold shift is the vacuum step of a blank, which is the same stack with a layer of HfO₂, less this stack's.", "check_against_measurements": "This method missed its check: for six elements, differences between mean shifts were 0.32 V off, where 0.25 was allowed and predicting no change gives 0.44. That supports a large change's direction, and not its size. The other quantities are unchecked. No measured shift was compared for B. No measured shift was compared for Ra.", "limits": "There is no silicon channel, gate metal or fixed charge, and the layer was put at the interface by hand. The potentials have no explicit long-range electrostatics. PET-MAD's energies favour large dipoles more than r²SCAN's do, so it probably exaggerates differences between layers. The slab's free faces can set its gap. The melt's height is fixed by an assumed volume for each oxide, which the added thickness mostly repeats.", "note": "This is one small glass. Its step scatters from glass to glass by 0.6 to 1.2 V, depending on the layer, so only the mean of many is a prediction. A state's shares are as the DFT code divides it among the atoms, and another division would give other shares.", "zero_of_the_shifts": "The blank only adds HfO₂ to HfO₂, which should shift nothing, yet its vacuum step lies 0.26 ± 0.05 V from that of the stack with no layer, for an unknown cause. So the zero of these shifts is unsure by about that much, and those from the blank were mostly more negative than the measured ones.", "threshold_shift_of_all_cells_V": {"mean": -0.933, "standard_error": 0.08, "cells": 128, "mean_from_the_stack_with_no_layer": -0.669}, "r2SCAN": {"vacuum_step_hafnia_less_silica_eV": -1.667, "slab_gap_eV": 3.672, "highest_filled_state_shares": {"Si": 0.05, "O": 0.93, "Hf": 0.0, "B": 0.0, "Ra": 0.02}, "lowest_empty_state_shares": {"Si": 0.0, "O": 0.4, "Hf": 0.6, "B": 0.0, "Ra": 0.0}, "threshold_shift_V": 0.249, "largest_force_left_eV_per_angstrom": 0.108, "dopants": {"B": {"effective_coordination_number": 2.93, "oxygen_bond_angstrom": 1.366, "share_of_its_oxygens_on_Si": 0.45, "share_of_its_oxygens_on_Hf": 0.36}, "Ra": {"effective_coordination_number": 6.24, "oxygen_bond_angstrom": 2.849, "share_of_its_oxygens_on_Si": 0.52, "share_of_its_oxygens_on_Hf": 0.52}}, "Si_O_Si_bridges": 42, "oxygens_on_one_Si": 12, "O_O_bonds": 0}, "structure_from_the_learned_potentials": {"cell_angstrom": [10.5, 10.5, 29.0], "elements": "Si O O Si Si Si Si O O Si Si O Si O O O O O O Si O O Si O O O O Si O Si O Si O O O O O O Si O O O Si O Si O Si Si O Si O Si Si O O Si O O O O O O O Si O Si O O O O O O O O O Hf Hf Hf O O O Hf O Hf O Hf O Hf Hf Hf O O O Hf O O Hf Hf O O Hf Hf O O O Hf O O Hf O O Hf O O O O O Hf Hf O O Hf O O Hf O O Hf Hf O O O O O O O O O O O Hf O O O O O O O O B Ra O O O Ra O O B Ra B Ra B", "tags": "000110000011010101110110011001011111011101001111100011011110010010101010121212222212222122112112112121211122111211212122112212222111211211211122111111111111111111", "positions_angstrom": [[0.76, 0.581, 5.736], [4.452, 4.374, 7.902], [8.65, 3.185, 6.625], [3.487, 3.438, 11.974], [9.842, 5.175, 10.183], [4.683, 7.5, 6.436], [5.706, 1.906, 5.829], [0.191, 9.733, 6.443], [2.17, 0.05, 5.084], [8.631, 1.666, 6.036], [7.196, 6.284, 10.695], [4.521, 7.776, 10.253], [9.533, 9.768, 7.585], [0.2, 5.261, 13.872], [4.379, 6.017, 5.823], [10.338, 6.699, 9.925], [1.183, 1.844, 6.661], [9.424, 0.867, 11.365], [3.79, 3.854, 15.727], [5.932, 4.681, 12.845], [5.341, 3.475, 5.564], [5.526, 10.053, 9.246], [6.802, 9.566, 14.969], [3.704, 10.429, 7.339], [3.813, 7.754, 7.792], [1.376, 0.633, 10.331], [0.325, 4.474, 11.289], [9.352, 4.511, 7.229], [2.787, 3.875, 5.925], [1.097, 5.279, 12.557], [4.206, 8.718, 5.445], [4.608, 5.304, 15.506], [10.046, 9.926, 9.082], [6.956, 8.508, 13.73], [8.202, 10.379, 14.992], [3.669, 10.065, 11.197], [7.197, 1.58, 5.286], [7.579, 7.53, 11.692], [3.256, 4.321, 9.008], [8.397, 5.226, 10.898], [8.646, 0.603, 7.279], [3.732, 3.89, 10.457], [1.56, 3.396, 6.873], [2.054, 3.38, 8.418], [3.29, 7.367, 9.25], [2.481, 4.426, 12.775], [0.842, 7.684, 10.77], [2.89, 0.898, 10.706], [1.994, 8.19, 9.737], [7.62, 7.162, 7.584], [9.89, 1.242, 5.043], [4.726, 0.668, 8.369], [4.953, 9.306, 10.582], [2.875, 1.948, 11.947], [8.622, 8.436, 7.581], [10.415, 10.433, 10.582], [7.124, 6.76, 9.132], [3.791, 1.442, 9.451], [4.95, 3.392, 12.66], [9.582, 4.357, 8.825], [0.354, 4.46, 6.594], [6.521, 8.619, 16.263], [4.675, 0.869, 5.109], [4.265, 4.461, 6.278], [6.07, 9.362, 11.739], [3.661, 10.243, 5.714], [2.77, 5.846, 9.235], [8.454, 5.859, 7.0], [1.45, 6.768, 11.979], [5.608, 1.663, 7.446], [5.946, 5.54, 11.429], [6.298, 7.531, 6.697], [7.59, 6.777, 18.118], [6.614, 1.564, 23.955], [7.688, 1.608, 19.91], [5.176, 1.563, 22.429], [6.321, 1.557, 18.386], [10.431, 5.058, 22.425], [6.288, 10.312, 22.142], [9.058, 5.057, 23.893], [3.762, 6.818, 21.95], [10.426, 1.562, 22.426], [7.789, 10.372, 17.946], [5.173, 8.564, 22.435], [3.76, 10.316, 21.947], [7.761, 10.311, 23.527], [9.02, 3.302, 21.942], [3.686, 6.671, 19.816], [7.764, 6.81, 23.527], [7.764, 3.307, 23.525], [0.233, 8.764, 16.49], [3.51, 6.423, 15.849], [3.802, 8.568, 23.907], [9.49, 10.305, 16.54], [5.008, 5.073, 20.282], [9.014, 6.812, 21.942], [3.752, 10.439, 19.799], [8.76, 10.369, 19.891], [1.362, 8.563, 23.954], [6.244, 1.659, 16.346], [2.511, 6.812, 23.531], [8.968, 3.371, 19.887], [6.297, 3.311, 22.134], [10.208, 6.78, 18.274], [2.483, 1.731, 19.884], [3.699, 3.36, 19.799], [1.047, 3.31, 22.134], [6.619, 5.058, 23.955], [1.048, 1.468, 18.44], [7.664, 4.989, 19.93], [5.102, 6.871, 18.398], [2.513, 3.31, 23.528], [5.201, 3.302, 18.411], [5.146, 10.301, 18.269], [1.04, 6.812, 22.141], [4.649, 8.609, 20.256], [1.038, 10.313, 22.141], [8.903, 6.679, 19.787], [2.509, 10.314, 23.531], [9.054, 8.562, 23.897], [5.156, 5.587, 13.986], [6.412, 8.499, 18.336], [3.804, 1.563, 23.903], [3.769, 3.309, 21.946], [6.266, 5.137, 18.438], [6.289, 6.813, 22.143], [1.367, 5.06, 23.954], [10.425, 8.563, 22.427], [5.18, 5.06, 22.43], [0.308, 1.183, 16.43], [10.142, 3.14, 18.143], [10.236, 8.523, 20.287], [9.01, 10.313, 21.94], [2.625, 4.948, 19.354], [5.016, 1.501, 20.221], [6.614, 8.562, 23.957], [10.216, 10.335, 18.504], [7.837, 3.36, 17.944], [1.361, 1.566, 23.956], [9.27, 3.887, 16.027], [0.73, 8.465, 18.491], [2.458, 7.57, 18.537], [3.808, 5.061, 23.899], [9.054, 1.557, 23.9], [5.954, 5.202, 16.413], [10.136, 5.023, 20.335], [2.563, 2.648, 17.396], [3.916, 1.479, 15.797], [2.224, 10.174, 18.431], [6.874, 8.476, 12.357], [1.322, 5.11, 16.794], [7.659, 8.613, 19.921], [10.254, 1.606, 20.252], [5.459, 0.015, 14.807], [8.303, 6.148, 15.04], [7.373, 4.285, 13.39], [0.147, 8.996, 11.383], [9.059, 3.438, 17.236], [3.224, 8.973, 15.971], [3.444, 2.681, 16.346], [9.284, 2.513, 13.241], [5.253, 1.123, 15.64]]}, "structure_after_r2SCAN": {"cell_angstrom": [10.5, 10.5, 29.0], "elements": "Si O O Si Si Si Si O O Si Si O Si O O O O O O Si O O Si O O O O Si O Si O Si O O O O O O Si O O O Si O Si O Si Si O Si O Si Si O O Si O O O O O O O Si O Si O O O O O O O O O Hf Hf Hf O O O Hf O Hf O Hf O Hf Hf Hf O O O Hf O O Hf Hf O O Hf Hf O O O Hf O O Hf O O Hf O O O O O Hf Hf O O Hf O O Hf O O Hf Hf O O O O O O O O O O O Hf O O O O O O O O B Ra O O O Ra O O B Ra B Ra B", "tags": "000110000011010101110110011001011111011101001111100011011110010010101010121212222212222122112112112121211122111211212122112212222111211211211122111111111111111111", "positions_angstrom": [[0.76, 0.581, 5.736], [4.452, 4.374, 7.902], [8.65, 3.185, 6.625], [3.594, 3.446, 11.957], [9.92, 5.2, 10.147], [4.683, 7.5, 6.436], [5.706, 1.906, 5.829], [0.191, 9.733, 6.443], [2.17, 0.05, 5.084], [8.631, 1.666, 6.036], [7.264, 6.284, 10.663], [4.527, 7.769, 10.267], [9.533, 9.768, 7.585], [0.374, 5.384, 13.763], [4.379, 6.017, 5.823], [10.402, 6.722, 9.848], [1.183, 1.844, 6.661], [9.463, 0.86, 11.388], [4.118, 4.142, 15.584], [6.063, 4.702, 12.767], [5.341, 3.475, 5.564], [5.523, 10.043, 9.232], [7.203, 9.814, 14.85], [3.704, 10.429, 7.339], [3.813, 7.754, 7.792], [1.414, 0.626, 10.38], [0.457, 4.517, 11.205], [9.352, 4.511, 7.229], [2.787, 3.875, 5.925], [1.24, 5.336, 12.443], [4.206, 8.718, 5.445], [4.937, 5.581, 15.389], [10.077, 9.951, 9.068], [7.304, 8.747, 13.617], [8.623, 10.584, 14.856], [3.706, 10.061, 11.232], [7.197, 1.58, 5.286], [7.618, 7.522, 11.675], [3.264, 4.316, 9.009], [8.506, 5.287, 10.894], [8.646, 0.603, 7.279], [3.802, 3.849, 10.422], [1.56, 3.396, 6.873], [2.054, 3.38, 8.418], [3.31, 7.365, 9.249], [2.605, 4.481, 12.706], [0.895, 7.715, 10.688], [2.928, 0.896, 10.731], [2.025, 8.245, 9.651], [7.62, 7.162, 7.584], [9.89, 1.242, 5.043], [4.726, 0.668, 8.369], [4.975, 9.299, 10.578], [2.971, 1.955, 11.97], [8.622, 8.436, 7.581], [10.436, 10.442, 10.581], [7.146, 6.775, 9.117], [3.799, 1.43, 9.456], [5.038, 3.439, 12.664], [9.582, 4.357, 8.825], [0.354, 4.46, 6.594], [6.908, 8.883, 16.14], [4.675, 0.869, 5.109], [4.265, 4.461, 6.278], [6.116, 9.366, 11.703], [3.661, 10.243, 5.714], [2.788, 5.843, 9.261], [8.454, 5.859, 7.0], [1.591, 6.821, 11.861], [5.608, 1.663, 7.446], [6.02, 5.483, 11.308], [6.298, 7.531, 6.697], [8.033, 7.024, 17.959], [7.11, 1.821, 23.78], [8.16, 1.861, 19.773], [5.671, 1.82, 22.255], [6.791, 1.817, 18.231], [10.927, 5.315, 22.25], [6.784, 10.569, 21.968], [9.554, 5.314, 23.719], [4.258, 7.075, 21.775], [10.922, 1.82, 22.252], [8.238, 10.632, 17.804], [5.669, 8.821, 22.26], [4.256, 10.573, 21.772], [8.257, 10.568, 23.353], [9.516, 3.56, 21.767], [4.147, 6.917, 19.65], [8.26, 7.068, 23.353], [8.26, 3.565, 23.351], [0.734, 9.023, 16.312], [3.897, 6.741, 15.727], [4.298, 8.825, 23.732], [9.95, 10.528, 16.378], [5.5, 5.31, 20.124], [9.51, 7.07, 21.768], [4.22, 10.696, 19.596], [9.225, 10.624, 19.72], [1.858, 8.82, 23.78], [6.708, 1.938, 16.192], [3.007, 7.07, 23.357], [9.434, 3.628, 19.718], [6.793, 3.568, 21.959], [10.687, 7.05, 18.128], [2.959, 1.994, 19.698], [4.155, 3.624, 19.626], [1.543, 3.568, 21.96], [7.115, 5.316, 23.78], [1.503, 1.739, 18.246], [8.14, 5.24, 19.757], [5.554, 7.108, 18.248], [3.009, 3.568, 23.354], [5.625, 3.545, 18.231], [5.59, 10.572, 18.092], [1.536, 7.07, 21.967], [5.196, 8.881, 20.082], [1.534, 10.571, 21.966], [9.371, 6.938, 19.601], [3.005, 10.571, 23.356], [9.55, 8.82, 23.723], [5.418, 5.769, 13.836], [6.833, 8.742, 18.203], [4.3, 1.82, 23.729], [4.265, 3.566, 21.771], [6.712, 5.384, 18.268], [6.785, 7.071, 21.969], [1.863, 5.317, 23.78], [10.921, 8.82, 22.252], [5.676, 5.317, 22.256], [0.702, 1.442, 16.226], [10.553, 3.397, 17.952], [10.729, 8.801, 20.13], [9.506, 10.57, 21.766], [3.111, 5.22, 19.189], [5.49, 1.75, 20.06], [7.11, 8.819, 23.783], [10.671, 10.593, 18.328], [8.246, 3.58, 17.816], [1.857, 1.823, 23.781], [9.586, 4.1, 15.854], [1.202, 8.734, 18.319], [2.946, 7.921, 18.479], [4.303, 5.319, 23.725], [9.55, 1.815, 23.726], [6.299, 5.464, 16.266], [10.61, 5.27, 20.176], [2.94, 2.906, 17.218], [4.37, 1.764, 15.68], [2.677, 10.473, 18.232], [7.015, 8.561, 12.295], [1.623, 5.369, 16.458], [8.144, 8.86, 19.75], [10.741, 1.87, 20.087], [5.897, 0.307, 14.656], [8.472, 6.311, 14.745], [7.497, 4.29, 13.285], [0.178, 8.986, 11.353], [9.445, 3.669, 17.072], [3.597, 9.316, 15.688], [3.845, 2.953, 16.194], [9.472, 2.61, 13.269], [5.701, 1.414, 15.498]]}, "run_times": ["melt and quench of 2 cells with the learned potential PET-MAD, 64 runs (162 atoms): 3,363 to 5,382 s each on 4 vCPUs (AMD EPYC).", "r²SCAN relaxation, 128 runs (162 atoms): 277 to 1,927 s each on 16 vCPUs (AMD EPYC, Intel Xeon).", "HSE06 single point, 4 runs (162 atoms): 402 to 919 s each on 16 vCPUs (AMD EPYC, Intel Xeon)."]}